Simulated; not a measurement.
{"formula": "Sr2InNpS6", "space_group": "P2_1/c", "property": "Bader charges", "method": {"name": "r²SCAN+rVV10, with Bader's analysis of the density", "program": "our DFT code", "known_error": "In our tests on over 100 crystals, our DFT code's and VASP's mean charges of an element differed by 0.01 e in the median, and by about 0.3 e at most, in perchlorates, where our DFT code's match a calculation with all the electrons."}, "notes": ["A Bader charge is not an oxidation state: in a salt it's usually smaller, and in an alloy it also counts how the atoms share the space.", "Our own script averages the atoms' charges, and gives any maximum of the density on a bond between two like atoms of a non-metal or metalloid to those atoms.", "The values leave out spin–orbit coupling.", "The remaining notes are on the crystal's structure and ground state.", "A partly filled 5f shell has several states in r²SCAN, and a calculation can end in one that is up to 0.1 eV per atom above the lowest, with another gap and another ranking of the magnetic orders.", "The ground state's moments on neptunium are the spins alone, without the orbital moments that spin–orbit coupling brings. The real moments on neptunium, and their order, may be quite different, or they may vanish.", "r²SCAN puts the filled 5f levels of neptunium too high and the empty ones too low, so the real gap may be much wider than r²SCAN's.", "With spin–orbit coupling a gap in r²SCAN+rVV10 is usually too narrow, so it needn't be nearer the real one than the gap without.", "r²SCAN+rVV10 can choose the wrong magnetic order, or give one to a crystal that really has none."], "structure": {"cell": {"a": 6.773, "b": 7.304, "c": 11.894, "beta": 123.8}, "sites": [["Sr", "4e", 0.2174, 0.0854, 0.747], ["In", "2a", 0, 0, 0], ["Np", "2d", 0.5, 0, 0.5], ["S", "4e", 0.1359, 0.1913, 0.4465], ["S", "4e", 0.2614, 0.6943, 0.446], ["S", "4e", 0.3585, 0.0277, 0.2492]], "relaxed_in": "r²SCAN+rVV10", "starting_structure": "a calculated one from the Alexandria database"}, "values": {"mean_charges_e": {"Sr": 1.56, "In": 1.45, "Np": 2.02, "S": -1.1}, "mean_basin_volumes_Å3": {"Sr": 18.8, "In": 14.9, "Np": 17.8, "S": 29.0}}, "ground_state": {"method": "r²SCAN+rVV10", "program": "our DFT code", "energy_above_hull_meV_per_atom": 77, "magnetic_order": "ferromagnetic"}, "run_times": {"this_property": ["Our DFT code, r²SCAN+rVV10 single point with Bader charges (20 atoms, 96 k-points, spin-polarised): 4.3 min on 16 vCPUs (Intel Xeon)."]}}